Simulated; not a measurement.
{"formula": "K3B6O10Br", "space_group": "R3m", "property": "the gap and the moments in HISS, a hybrid with two range separations", "method": {"name": "a middle-range hybrid, starting from the crystal as relaxed in r²SCAN", "program": "dft", "run_in": "HISS", "in_general": "HISS has exact exchange only at middle range (Lucero et al., 2012). Spin–orbit coupling and zero-point motion are left out. Allowing for those, in our tests it usually beat HSE06 in main-group semiconductors above 1.5 eV (tetrahedral ones mostly within 0.3), copper and silver halides, and wide-gap ionic crystals, though there it stays too narrow. Narrower gaps were too wide, and transition-metal oxides' by up to 3 eV. The DFT code gives the levels and the moments, and our own scripts find the band edges among them.", "caveats": ["The authors of HISS fitted its three parameters partly to the band gaps of a small set of solids, and this crystal may have been among them."]}, "notes": ["The DFT code calculated the crystal as relaxed in r²SCAN, with no atom moved, in HISS, which has exact exchange only at middle range, on PBE: at most 36%, where two electrons are 0.8 Å apart, and none where they meet or are far apart."], "structure": {"cell": {"a": 10.114, "c": 8.859}, "sites": [["K", "9b", 0.1527, 0.8473, 0], ["B", "9b", 0.1501, 0.8499, 0.5538], ["B", "9b", 0.2461, 0.7539, 0.3359], ["O", "3a", 0, 0, 0.6624], ["O", "9b", 0.2222, 0.7778, 0.4928], ["O", "18c", 0.1002, 0.4328, 0.2572], ["Br", "3a", 0, 0, 0.2205]], "relaxed_in": "r²SCAN", "starting_structure": "a measured one from the Crystallography Open Database"}, "values": {"band_gap_by_HISS_in_eV": 7.29, "excess_of_the_least_direct_gap_over_the_band_gap_by_HISS_in_eV": 0}, "notes_on_the_results": {"notes": ["Band gap (HISS): 7.29 eV, direct, at Γ. r²SCAN's own gap is 5.93 eV, and direct."]}, "run_times": {"this_calculation": ["HISS single point with band energies (20 atoms, 3×3×3 k-mesh, bands at 3 k-points): 53 s on 16 vCPUs (Intel Xeon)."]}}